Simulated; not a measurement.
{"formula": "TiVO3", "space_group": "P1", "property": "Bader charges", "method": {"name": "r²SCAN+U (U = 1.4 eV on Ti and 1 eV on V), with Bader's analysis of the density", "program": "our DFT code", "known_error": "In our tests on over 100 crystals, our DFT code's and VASP's mean charges of an element differed by 0.01 e in the median, and by about 0.3 e at most, in perchlorates, where our DFT code's match a calculation with all the electrons."}, "notes": ["A Bader charge is not an oxidation state: in a salt it's usually smaller, and in an alloy it also counts how the atoms share the space.", "Our own script averages the atoms' charges, and gives any maximum of the density on a bond between two like atoms of a non-metal or metalloid to those atoms.", "The remaining notes are on the crystal's structure and ground state.", "In our tests on oxides, the gap in r²SCAN with a U missed measured ones by 0.5 eV on average, and was about as often too wide as too narrow.", "r²SCAN+U can choose the wrong magnetic order, or give one to a crystal that really has none."], "caution": "The crystal's structure or ground state is in some doubt; see the notes after the results.", "values": {"mean_charges_e": {"Ti": 2.29, "V": 1.66, "O": -1.31}, "mean_basin_volumes_Å3": {"Ti": 7.1, "V": 9.1, "O": 12.0}}, "structure": {"cell": {"a": 5.063, "b": 5.511, "c": 7.532, "alpha": 83.23, "beta": 90.14, "gamma": 90.21}, "sites": [["Ti", "1a", 0, 0, 0], ["Ti", "1a", -0.0011, 0.4157, 0.706], ["Ti", "1a", 0.4902, 0.5313, 0.4903], ["Ti", "1a", 0.982, 0.3983, 0.2033], ["V", "1a", 0.4932, 0.907, 0.1939], ["V", "1a", 0.4991, 0.911, 0.6928], ["V", "1a", 0.4959, 0.5231, -0.002], ["V", "1a", 0.9957, 0.0235, 0.5023], ["O", "1a", 0.1357, 0.3682, 0.941], ["O", "1a", 0.1428, 0.0708, 0.2424], ["O", "1a", 0.1863, 0.7009, 0.5995], ["O", "1a", 0.305, 0.2378, 0.5961], ["O", "1a", 0.3255, 0.8765, 0.9416], ["O", "1a", 0.3272, 0.5518, 0.2559], ["O", "1a", 0.65, 0.8569, 0.4433], ["O", "1a", 0.6662, 0.5571, 0.7426], ["O", "1a", 0.7009, 0.2146, 0.0995], ["O", "1a", 0.8179, 0.71, 0.0977], ["O", "1a", 0.8299, 0.3737, 0.4414], ["O", "1a", 0.8573, 0.0681, 0.7612]], "relaxed_in": "r²SCAN+U (U = 1.4 eV on Ti and 1 eV on V)", "starting_structure": "a calculated one from the Materials Project"}, "ground_state": {"method": "r²SCAN+U", "program": "our DFT code", "energy_above_hull_meV_per_atom": 29, "magnetic_order": "ferrimagnetic"}, "notes_on_the_results": {"notes": ["The remaining notes are on the crystal's structure and ground state.", "The crystal lies 29 meV per atom above another structure of this formula, one from the Materials Project in space group R-3.", "Its opposed V moments are equal, as in an antiferromagnet, and it counts as ferrimagnetic only because no symmetry relates their sites."]}, "run_times": {"this_property": ["Our DFT code, r²SCAN+U single point with Bader charges (20 atoms, 192 k-points, spin-polarised): 86 s on 16 vCPUs (AMD EPYC)."]}}